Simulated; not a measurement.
{"material": "amorphous SiO₂/largely crystalline HfO₂ with an oxide layer of 50% La and 50% Lu, at 3.6×10¹⁴ cations/cm²", "family": "thinner and thicker dipole layers between amorphous silica and largely crystalline hafnia", "design": {"dopant": "Lu", "codopant": "La", "share": 50, "cations": 4}, "added_cations_1e14_per_cm2": {"La": 1.81, "Lu": 1.81}, "method": "Learned potentials made this structure. NEP89 quenched the two films, and PET-MAD relaxed them, and then, with every mass set to 25 u, melted the middle of the stack at 5000 K, held it at 3200 K for 4.5 ps, cooled it to 1400 K in 9 ps and then to 100 K, and relaxed it. r²SCAN at 500 eV (PAW, Γ point, dipole correction) then relaxed it for up to 12 steps, towards 0.12 eV/Å. Atoms tagged 0 stayed where the potentials put them, and those tagged 2 moved as one body. The undoped stacks' and crystalline oxides' values were calculated beforehand in the DFT code, with the same PAW files. A threshold shift is the vacuum step of a blank, which is the same stack with a layer of HfO₂, less this stack's. The blank's layer has as many cations as this one. What HSE06 adds to the blank is taken from a blank with eight. No cell was tested for whether bonds still join the silica to the hafnia.", "check_against_measurements": "At this dose the method failed its check. With La, Al and Y, mean shifts from the blank were 0.165 V off, where predicting no shift gives 0.166, though the three came out in the measured order. From the stack with no layer, which wasn't the check's zero, they were 0.05 V off. The measured values were interpolated or scaled from other doses, and the other elements and quantities are unchecked at this one. Measured with La alone, in other stacks: −55 mV for each 10¹⁴/cm² (Suarez-Segovia et al., IEEE Electron Device Letters), and −0.35 V from a cap of unknown dose (Sato et al., VLSI Symposium 2008). No measured shift was compared for Lu.", "limits": "There is no silicon channel, gate metal or fixed charge, and the layer was put at the interface by hand. The potentials have no explicit long-range electrostatics. PET-MAD's energies favour large dipoles more than r²SCAN's do, so it probably exaggerates differences between layers. The slab's free faces can set its gap. The melt's height is fixed by an assumed volume for each oxide, which the added thickness mostly repeats.", "note": "This is one small glass. Its step scatters from glass to glass by 0.6 to 1.2 V, depending on the layer, so only the mean of many is a prediction. A state's shares are as the DFT code divides it among the atoms, and another division would give other shares.", "zero_of_the_shifts": "The blank only adds HfO₂ to HfO₂, which should shift nothing, yet its vacuum step lies 0.21 ± 0.05 V from that of the stack with no layer, for an unknown cause. So the zero of these shifts is unsure by about that much, and those from the blank were mostly more negative than the measured ones.", "threshold_shift_of_all_cells_V": {"mean": -0.319, "standard_error": 0.07, "cells": 128, "mean_from_the_stack_with_no_layer": -0.106}, "r2SCAN": {"vacuum_step_hafnia_less_silica_eV": -1.628, "slab_gap_eV": 4.317, "highest_filled_state_shares": {"Si": 0.02, "O": 0.9, "Hf": 0.01, "Lu": 0.05, "La": 0.02}, "lowest_empty_state_shares": {"Si": 0.0, "O": 0.4, "Hf": 0.6, "Lu": 0.0, "La": 0.0}, "threshold_shift_V": -0.235, "largest_force_left_eV_per_angstrom": 0.063, "dopants": {"La": {"effective_coordination_number": 5.04, "oxygen_bond_angstrom": 2.433, "share_of_its_oxygens_on_Si": 0.27, "share_of_its_oxygens_on_Hf": 0.64}, "Lu": {"effective_coordination_number": 4.4, "oxygen_bond_angstrom": 2.196, "share_of_its_oxygens_on_Si": 0.38, "share_of_its_oxygens_on_Hf": 0.5}}, "Si_O_Si_bridges": 45, "oxygens_on_one_Si": 6, "O_O_bonds": 0}, "structure_from_the_learned_potentials": {"cell_angstrom": [10.5, 10.5, 28.0], "elements": "Si O Si O O O O O O Si O O O O Si Si O Si O Si O O O O Si O Si Si O O Si O O Si Si Si O O O Si O Si O O O Si Si Si Si O O O O O O O O O O O Si Si O O Si O O Si O O O O Hf O O O O O O O O O O O Hf Hf Hf O Hf O O O O O Hf Hf O O Hf O Hf O O O Hf O O O O Hf Hf O O Hf O O O O Hf Hf O O Hf Hf O O Hf O O Hf O O O Hf Hf O O O Hf O Hf O Hf O Lu O La O O O Lu O La O", "tags": "1110101011001010111000011000011000001001101011011110011011100010000111001111212221121112122211122121222212112221222121112112111221111221122122221111111111", "positions_angstrom": [[6.372, 8.16, 11.587], [10.355, 0.979, 10.283], [2.314, 8.519, 11.661], [9.895, 1.526, 6.211], [6.105, 3.884, 12.494], [2.95, 8.216, 5.488], [2.84, 8.472, 13.187], [3.954, 6.67, 8.913], [0.603, 1.39, 12.868], [0.154, 0.343, 11.768], [7.539, 0.433, 5.442], [5.524, 9.154, 5.414], [1.608, 7.081, 11.585], [8.316, 4.594, 7.854], [7.738, 0.14, 11.614], [4.426, 3.384, 8.736], [5.52, 7.315, 12.606], [7.248, 4.64, 9.044], [2.043, 2.176, 10.518], [0.412, 2.685, 6.754], [1.203, 8.597, 7.4], [1.874, 0.763, 8.378], [1.94, 2.366, 6.337], [7.639, 6.139, 9.591], [8.846, 6.884, 10.401], [10.326, 4.081, 6.189], [7.068, 9.426, 5.884], [8.041, 10.284, 8.483], [0.317, 2.795, 8.382], [5.742, 8.276, 10.052], [2.927, 3.292, 11.262], [9.375, 7.399, 7.434], [2.1, 6.208, 6.983], [9.219, 7.242, 5.816], [4.06, 9.236, 6.143], [2.875, 1.327, 7.188], [1.872, 4.536, 11.384], [3.12, 4.274, 8.408], [8.546, 5.795, 5.491], [4.841, 3.676, 13.523], [6.599, 9.675, 12.228], [1.636, 7.568, 6.21], [0.967, 9.577, 15.306], [5.764, 4.244, 8.383], [7.543, 3.663, 10.291], [7.487, 3.313, 11.88], [8.265, 1.59, 6.319], [4.338, 8.223, 9.228], [1.02, 5.801, 10.874], [4.303, 3.279, 10.352], [7.699, 10.301, 10.03], [0.289, 7.352, 5.284], [3.415, 0.221, 6.144], [7.964, 7.646, 11.528], [3.262, 8.766, 10.343], [9.588, 9.929, 8.148], [8.74, 3.849, 12.763], [3.506, 3.111, 12.745], [9.195, 10.207, 12.253], [7.849, 1.303, 7.898], [10.303, 8.498, 8.197], [2.657, 5.803, 8.457], [1.297, 5.942, 9.3], [7.112, 9.356, 7.516], [8.732, 4.411, 6.31], [4.313, 8.902, 7.694], [8.168, 8.371, 5.282], [0.994, 1.698, 9.388], [1.199, 9.664, 11.547], [9.914, 7.938, 9.712], [4.19, 2.051, 7.834], [7.878, 3.098, 5.818], [4.014, 9.771, 17.127], [8.028, 0.73, 14.786], [7.163, 2.712, 17.532], [7.447, 8.218, 18.388], [0.712, 4.23, 22.717], [2.172, 8.943, 17.957], [4.213, 4.23, 22.717], [0.712, 9.479, 22.717], [9.464, 1.821, 20.708], [0.664, 0.886, 19.021], [7.769, 0.766, 19.102], [7.713, 9.478, 22.716], [1.928, 7.927, 14.871], [0.581, 4.976, 17.025], [5.948, 6.912, 18.567], [4.214, 9.478, 22.717], [2.614, 7.056, 18.506], [5.964, 9.796, 20.897], [5.961, 1.823, 20.708], [9.464, 9.795, 20.896], [7.686, 7.065, 14.578], [7.848, 3.753, 15.331], [7.749, 4.682, 17.124], [2.462, 8.328, 22.288], [4.21, 7.038, 22.655], [0.113, 4.421, 15.166], [9.464, 3.079, 22.29], [4.192, 0.428, 19.065], [4.214, 5.664, 21.187], [7.715, 4.229, 22.718], [7.716, 7.037, 22.658], [4.214, 1.789, 22.664], [9.175, 7.334, 18.544], [2.463, 4.548, 20.899], [9.897, 8.803, 17.417], [4.507, 8.256, 18.313], [9.464, 4.543, 20.895], [5.964, 3.078, 22.291], [9.464, 8.328, 22.288], [6.184, 5.938, 16.819], [0.713, 7.037, 22.661], [4.215, 0.416, 21.192], [2.457, 7.074, 20.704], [4.148, 5.864, 19.081], [0.714, 1.788, 22.663], [5.256, 2.444, 14.502], [6.738, 1.911, 15.594], [0.787, 10.238, 17.23], [2.465, 1.826, 20.709], [9.232, 6.125, 16.876], [9.354, 1.906, 18.535], [2.463, 3.08, 22.292], [9.894, 1.18, 16.756], [0.717, 6.186, 18.917], [2.729, 2.118, 18.566], [5.964, 4.546, 20.899], [5.964, 7.072, 20.705], [5.871, 1.556, 18.636], [7.698, 5.699, 19.059], [4.483, 2.952, 18.454], [9.512, 3.799, 17.967], [7.714, 0.414, 21.19], [0.713, 5.665, 21.188], [0.096, 7.233, 14.282], [7.485, 1.682, 11.949], [7.713, 1.787, 22.659], [0.715, 0.416, 21.191], [2.604, 0.819, 16.983], [7.716, 5.663, 21.188], [9.466, 7.071, 20.706], [5.963, 8.329, 22.287], [2.464, 9.8, 20.9], [5.474, 6.858, 14.641], [5.66, 0.548, 16.811], [8.972, 8.89, 14.947], [9.892, 5.811, 11.141], [4.58, 5.046, 14.299], [1.696, 3.547, 17.764], [9.152, 5.59, 14.039], [3.939, 8.407, 15.627], [9.929, 2.296, 14.47], [1.986, 6.488, 16.585]]}, "structure_after_r2SCAN": {"cell_angstrom": [10.5, 10.5, 28.0], "elements": "Si O Si O O O O O O Si O O O O Si Si O Si O Si O O O O Si O Si Si O O Si O O Si Si Si O O O Si O Si O O O Si Si Si Si O O O O O O O O O O O Si Si O O Si O O Si O O O O Hf O O O O O O O O O O O Hf Hf Hf O Hf O O O O O Hf Hf O O Hf O Hf O O O Hf O O O O Hf Hf O O Hf O O O O Hf Hf O O Hf Hf O O Hf O O Hf O O O Hf Hf O O O Hf O Hf O Hf O Lu O La O O O Lu O La O", "tags": "1110101011001010111000011000011000001001101011011110011011100010000111001111212221121112122211122121222212112221222121112112111221111221122122221111111111", "positions_angstrom": [[6.356, 8.14, 11.551], [10.324, 0.993, 10.262], [2.323, 8.544, 11.602], [9.895, 1.526, 6.211], [6.085, 3.886, 12.455], [2.95, 8.216, 5.488], [2.816, 8.619, 13.131], [3.954, 6.67, 8.913], [0.622, 1.294, 12.841], [0.13, 0.298, 11.714], [7.539, 0.433, 5.442], [5.524, 9.154, 5.414], [1.768, 7.032, 11.58], [8.316, 4.594, 7.854], [7.692, 0.125, 11.598], [4.426, 3.384, 8.736], [5.466, 7.277, 12.512], [7.249, 4.624, 9.038], [2.04, 2.135, 10.519], [0.412, 2.685, 6.754], [1.203, 8.597, 7.4], [1.874, 0.763, 8.378], [1.94, 2.366, 6.337], [7.672, 6.101, 9.626], [8.864, 6.885, 10.413], [10.326, 4.081, 6.189], [7.068, 9.426, 5.884], [8.041, 10.284, 8.483], [0.317, 2.795, 8.382], [5.766, 8.271, 10.009], [2.916, 3.263, 11.249], [9.375, 7.399, 7.434], [2.1, 6.208, 6.983], [9.219, 7.242, 5.816], [4.06, 9.236, 6.143], [2.875, 1.327, 7.188], [1.831, 4.483, 11.379], [3.12, 4.274, 8.408], [8.546, 5.795, 5.491], [4.819, 3.696, 13.486], [6.574, 9.645, 12.226], [1.636, 7.568, 6.21], [0.871, 9.651, 15.195], [5.764, 4.244, 8.383], [7.526, 3.608, 10.25], [7.451, 3.285, 11.838], [8.265, 1.59, 6.319], [4.349, 8.222, 9.21], [1.056, 5.8, 10.891], [4.293, 3.264, 10.346], [7.671, 10.282, 10.02], [0.289, 7.352, 5.284], [3.415, 0.221, 6.144], [7.958, 7.641, 11.524], [3.282, 8.812, 10.304], [9.588, 9.929, 8.148], [8.732, 3.818, 12.672], [3.491, 3.097, 12.731], [9.159, 10.197, 12.216], [7.849, 1.303, 7.898], [10.303, 8.498, 8.197], [2.657, 5.803, 8.457], [1.296, 5.936, 9.309], [7.112, 9.356, 7.516], [8.732, 4.411, 6.31], [4.313, 8.902, 7.694], [8.168, 8.371, 5.282], [0.985, 1.693, 9.383], [1.105, 9.574, 11.41], [9.922, 7.924, 9.709], [4.19, 2.051, 7.834], [7.878, 3.098, 5.818], [3.955, 9.857, 17.011], [8.003, 0.776, 14.668], [7.096, 2.811, 17.449], [7.375, 8.276, 18.283], [0.624, 4.313, 22.584], [2.107, 9.017, 17.807], [4.126, 4.314, 22.584], [0.625, 9.563, 22.585], [9.377, 1.904, 20.575], [0.581, 0.959, 18.9], [7.688, 0.848, 18.979], [7.626, 9.562, 22.584], [1.876, 8.021, 14.78], [0.516, 5.057, 16.899], [5.87, 6.982, 18.436], [4.127, 9.562, 22.584], [2.545, 7.139, 18.379], [5.876, 9.88, 20.765], [5.874, 1.906, 20.575], [9.377, 9.879, 20.764], [7.656, 7.109, 14.464], [7.807, 3.784, 15.222], [7.694, 4.763, 16.982], [2.375, 8.412, 22.155], [4.122, 7.122, 22.522], [0.06, 4.507, 15.032], [9.377, 3.162, 22.157], [4.11, 0.498, 18.938], [4.126, 5.747, 21.054], [7.628, 4.313, 22.585], [7.628, 7.121, 22.525], [4.127, 1.872, 22.531], [9.105, 7.402, 18.416], [2.375, 4.631, 20.766], [9.836, 8.882, 17.335], [4.433, 8.331, 18.201], [9.377, 4.626, 20.762], [5.876, 3.162, 22.158], [9.377, 8.411, 22.156], [6.122, 6.03, 16.676], [0.626, 7.12, 22.529], [4.127, 0.5, 21.059], [2.37, 7.158, 20.571], [4.071, 5.941, 18.953], [0.627, 1.872, 22.53], [5.217, 2.49, 14.493], [6.739, 1.962, 15.514], [0.709, 10.318, 17.112], [2.378, 1.91, 20.576], [9.178, 6.203, 16.754], [9.268, 1.994, 18.411], [2.376, 3.164, 22.159], [9.824, 1.272, 16.64], [0.642, 6.257, 18.794], [2.64, 2.185, 18.429], [5.877, 4.63, 20.766], [5.877, 7.155, 20.573], [5.786, 1.64, 18.507], [7.602, 5.751, 18.926], [4.388, 3.018, 18.321], [9.442, 3.884, 17.839], [7.627, 0.497, 21.057], [0.625, 5.749, 21.055], [0.079, 7.306, 14.139], [7.41, 1.658, 11.924], [7.626, 1.871, 22.527], [0.627, 0.499, 21.058], [2.531, 0.893, 16.849], [7.628, 5.746, 21.055], [9.379, 7.155, 20.573], [5.876, 8.412, 22.154], [2.377, 9.883, 20.767], [5.439, 6.897, 14.583], [5.623, 0.599, 16.709], [8.923, 8.972, 14.766], [9.931, 5.875, 11.224], [4.535, 5.083, 14.22], [1.602, 3.613, 17.644], [9.145, 5.669, 13.841], [3.902, 8.473, 15.535], [9.932, 2.344, 14.372], [1.922, 6.563, 16.465]]}, "run_times": ["melt and quench of 2 cells with the learned potential PET-MAD, 64 runs (154 atoms): 2,233 to 4,545 s each on 4 vCPUs (AMD EPYC, Intel Xeon).", "r²SCAN relaxation, 128 runs (154 atoms): 103 to 852 s each on 16 vCPUs (AMD EPYC, Intel Xeon).", "HSE06 single point, 4 runs (154 atoms): 422 to 694 s each on 16 vCPUs (AMD EPYC)."]}